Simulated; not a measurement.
{"formula": "Hf2Zn3Ga", "space_group": "Pmm2", "property": "orbital make-up of the electronic states", "method": {"name": "r²SCAN, with Löwdin's projections of the states", "program": "our DFT code", "known_error": "In our tests on 61 crystals, our DFT code and VASP agreed within 0.05 eV on a centre and 1 point on a share nine times in ten, but another choice of orbitals often changes a share by 10 to 60% of itself, and typically moves a centre by 0.1 eV, or by 0.3 for an early metal's d and 0.7 for a metal's p."}, "notes": ["Our DFT code projects the states on free atoms' orbitals, made orthogonal by Löwdin's method, and our own script averages over energy, so counts and shares are approximate.", "A shell's centre is the mean energy of the middle 80% of its filled states, over all its element's atoms, and its marks are the means around their 10% and 90% points. Its count includes its share of the bonds, so a formally empty shell has one too.", "In our tests against measurement (in arXiv:1505.05245 and arXiv:2007.11150), r²SCAN put the d states of Zn and Cd 1.6 to 3.2 eV too high.", "Energies are from the Fermi level, and states are counted down to −17 eV. A shell may have gaps between its marks, so its centre is a mean and needn't be a level. Weight in a distant band can pull a mark far out, and the centre too.", "Densities of states are of both spins, and are converged to about 5%, except beside narrow peaks and in dips. Those at the Fermi level are averaged over about 0.1 eV, so beside a steep edge they take in its tail.", "The rest of the states lies in shells that aren't named, such as most elements' outer s, or in no orbital, as between the atoms. Most metals' empty p shells aren't projected on, so their neighbours' counts and shares take in part of that weight.", "These states are calculated without spin–orbit coupling, which would split Hf 5d."], "values": {"filled_shells": {"Hf 5d": {"electrons_per_atom": 3.6, "centre_eV": -2.15, "lower_mark_eV": -6.4, "upper_mark_eV": -0.3}, "Zn 3d": {"electrons_per_atom": 9.9, "centre_eV": -7.48, "lower_mark_eV": -8.0, "upper_mark_eV": -6.9}, "Ga 4s": {"electrons_per_atom": 1.2, "centre_eV": -7.28, "lower_mark_eV": -9.7, "upper_mark_eV": -3.2}, "Ga 4p": {"electrons_per_atom": 2.9, "centre_eV": -3.29, "lower_mark_eV": -7.4, "upper_mark_eV": -1.0}}, "states_at_the_fermi_level_per_eV_per_atom": 0.39, "mean_states_per_eV_per_atom_in_ranges_from_the_fermi_level": {"−1.5 to 0 eV": 0.54, "−0.3 to 0 eV": 0.46, "0 to 0.3 eV": 0.34, "0 to 1.5 eV": 0.3}, "shares_at_the_fermi_level_percent": {"Hf 5d": 75, "Ga 4p": 6, "Zn 3d": 2, "the rest": 16}, "states_at_the_fermi_level_per_eV_per_atom_of_its_element": {"Hf 5d": 0.87, "Zn 3d": 0.017, "Ga 4s": 0.006, "Ga 4p": 0.14}}, "structure": {"cell": {"a": 3.154, "b": 4.264, "c": 7.374}, "sites": [["Hf", "1a", 0, 0, 0], ["Hf", "1b", 0, 0.5, 0.4982], ["Zn", "1c", 0.5, 0, 0.3363], ["Zn", "1c", 0.5, 0, 0.6676], ["Zn", "1d", 0.5, 0.5, 0.8287], ["Ga", "1d", 0.5, 0.5, 0.1645]], "relaxed_in": "r²SCAN", "starting_structure": "a calculated one from the Alexandria database"}, "ground_state": {"method": "r²SCAN", "program": "our DFT code", "energy_above_hull_meV_per_atom": 6, "magnetic_order": "none"}, "notes_on_the_results": {"notes": ["Within 1.5 eV of the Fermi level the density of states, per eV and atom and averaged over about 0.1 eV, is highest (0.70) at −0.90 eV. It stays above half of that from −2.73 to +0.08 eV, which reaches beyond those 1.5 eV. Within 1.5 eV of the Fermi level it is lowest (0.23) at +0.85 eV.", "The remaining notes are on the crystal's structure and ground state.", "The crystal lies 6 meV per atom above another structure of this formula, one from Alexandria in space group Fmmm."]}, "run_times": {"this_property": ["Our DFT code, r²SCAN single point with density of states (6 atoms, 440 k-points, 3,024-point k-mesh for the density of states): 31 s on 16 vCPUs (AMD EPYC)."]}}